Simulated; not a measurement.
{"formula": "Ca3RuC4", "space_group": "C2/m", "property": "band gap", "method": {"name": "HSE06, without phonons or spin–orbit coupling", "program": "dft", "known_error": "In our tests HSE06 closed several narrow gaps, of up to 0.3 eV, and an optical one of 0.75 eV. A zero can also be false where the real crystal has a lower symmetry."}, "caution": "The crystal's structure or ground state is in some doubt; see the notes after the results.", "structure": {"cell": {"a": 15.507, "b": 3.565, "c": 4.746, "beta": 104.17}, "sites": [["Ca", "2a", 0, 0, 0], ["Ca", "4i", 0.1685, 0, 0.7143], ["Ru", "2d", 0, 0.5, 0.5], ["C", "4i", 0.338, 0, 0.8326], ["C", "4i", 0.3968, 0, 0.6825]], "relaxed_in": "r²SCAN", "starting_structure": "a calculated one from the Open Quantum Materials Database"}, "values": {"band_gap_eV": 0.0}, "ground_state": {"method": "r²SCAN", "program": "dft", "energy_above_hull_meV_per_atom": 65, "band_gap_eV": 0.0, "magnetic_order": "none"}, "notes_on_the_results": {"notes": ["The bands touch, cross or nearly do, so any gap is under 0.05 eV.", "The band edges aren't followed once the gap has closed, so how far the bands overlap or have crossed is unknown.", "The remaining notes are on the crystal's structure and ground state.", "The ground state's bands, in r²SCAN, touch or overlap only slightly, and that functional can close a real gap."]}, "run_times": {"this_property": ["HSE06 single point with band energies (8 atoms, 120 k-points, bands at 4 k-points): 25 s on 16 vCPUs (AMD EPYC)."]}}